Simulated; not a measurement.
{"material": "amorphous Si₆₀P₂₆La₁₄ oxide", "family": "silicate glasses and oxynitrides", "design": {"base": "Si", "second": "La", "second_percent": 14, "third": "P", "third_percent": 26, "fourth": null, "fourth_percent": 0, "nitrogen": 0}, "nominal_atomic_percent": {"La": 4.58, "O": 67.32, "P": 8.5, "Si": 19.61}, "method": "One cell of this glass, which learned potentials quenched from the melt and DFT then relaxed. One cell's values scatter about the glass's. Springs kept the hot anions from pairing. So fast a quench leaves more disorder than a real glass has, and the composition may really crystallise or unmix. VASP then calculated the cells in r²SCAN+rVV10 at one k-point, without spin. A cell counts as relaxed if no force is over 0.15 eV/Å. A learned potential proposes how the ions follow a strain or a field, and directions in which it slides are pinned. That can leave one cell's modulus a fifth too high. The moduli are Voigt's averages, an upper bound. Neighbours are counted within 1.32 times the cation's usual distance to its three nearest anions, and their means are over the cations. The mean bond length averages each kind of bond's median. The formation energy is from the elements' crystals and molecules, whose runs had their own cutoff and k-meshes, with no correction. The electrons' responses are plain r²SCAN's. The spectrum is of independent electrons on a finer mesh, with the empty bands raised by HSE06's shift. Tauc's line is fitted where α is 30,000 to 200,000 per cm, and no gap is given where it ends well below the cells' lowest transitions. The index is at 633 nm, from ε∞ in a finite field, with that spectrum's dispersion.", "check_against_measurements": {"summary": "Against measurements on dense films and bulk glasses of oxides and oxynitrides, this method's mean error, and its root-mean-square error in a change, were: density 1% low and 5% (45 cases); Young's modulus 18% low and 21% (29 cases); index 1% high and 3% (34 cases); dielectric constant κ 3% low and 37% (76 cases); Tauc gap 13% low and 23% (31 cases, and 1 with no value). Over amorphous materials of all sorts, they were 1% high and 2% for 50 bond lengths, and 1% high and 13% for 53 coordination numbers. No formation energy or thermal conductivity was compared.", "properties": {"density": {"bar": "met", "least_change_taken_as_resolved": "12%"}, "Young's modulus": {"bar": "missed, with an error in a change of 21% (23% among films), against a bar of 11% and 64% for predicting no change", "least_change_taken_as_resolved": "26%"}, "refractive index": {"bar": "missed, with an error in a change of 4.1% among films, against a bar of 3.5% and 19% for predicting no change", "least_change_taken_as_resolved": "7%"}, "dielectric constant κ": {"bar": "missed, with an error in a change of 37% (45% among films), against a bar of 15% and 90% for predicting no change", "least_change_taken_as_resolved": "57%"}, "Tauc gap": {"bar": "missed, with an error in a change of 23%, against a bar of 9% and 39% for predicting no change", "least_change_taken_as_resolved": "26%"}, "mean bond length": {"bar": "missed, with an error in a change of 2.7% among films, against a bar of 2% and 22% for predicting no change", "least_change_taken_as_resolved": "4%"}, "mean coordination number": {"bar": "missed, with an error in a change of 13% (15% among films), against a bar of 10% and 69% for predicting no change", "least_change_taken_as_resolved": "17%"}}}, "atoms_in_the_cell": {"La": 5, "O": 70, "P": 9, "Si": 20}, "density_g_per_cm3": 2.997, "youngs_modulus_gpa": 57.958, "mean_coordination": 4.441, "mean_bond_length_angstrom": 1.803, "formation_energy_ev_per_atom": -2.899, "static_dielectric_constant": 6.388, "refractive_index": 1.575, "tauc_gap_ev": 6.531, "bulk_modulus_gpa": 44.004, "shear_modulus_gpa": 22.631, "electronic_dielectric_constant": 2.451, "hse06_gap_between_levels_at_gamma_ev": 6.103, "failures": [], "structure_from_the_learned_potential": {"cubic_cell_side_angstrom": 11.354, "positions_angstrom": {"La": [[0.78, 4.181, 0.003], [1.47, 8.958, 3.785], [4.132, 4.047, 9.835], [3.203, 5.883, 3.05], [1.053, 0.377, 9.825]], "O": [[9.896, 6.506, 2.633], [8.082, 5.58, 9.694], [5.126, 10.801, 10.836], [2.823, 10.134, 9.197], [9.132, 4.77, 7.31], [7.556, 5.728, 1.084], [10.815, 4.739, 9.208], [1.041, 2.934, 4.62], [6.661, 11.082, 7.007], [3.134, 5.75, 0.269], [9.086, 9.698, 0.058], [2.655, 4.831, 5.584], [3.708, 1.241, 1.999], [3.326, 3.75, 2.659], [2.11, 10.893, 2.766], [1.858, 4.775, 9.215], [2.769, 2.956, 0.135], [6.041, 1.817, 0.045], [7.707, 4.121, 5.4], [3.561, 8.165, 7.816], [10.121, 7.968, 7.689], [10.774, 4.055, 2.93], [8.503, 1.975, 0.665], [6.677, 8.898, 10.853], [0.384, 6.22, 0.969], [9.899, 2.907, 5.722], [4.615, 8.086, 0.293], [6.089, 2.167, 6.385], [9.517, 6.935, 0.149], [4.102, 6.848, 5.635], [2.883, 2.436, 6.385], [10.824, 2.187, 10.661], [9.85, 5.378, 5.026], [3.003, 1.946, 8.83], [4.085, 5.268, 7.893], [6.761, 10.342, 4.436], [6.744, 4.159, 7.887], [1.19, 2.437, 2.024], [2.361, 0.046, 0.31], [7.564, 11.316, 10.091], [11.043, 10.239, 4.03], [5.227, 4.532, 5.641], [10.872, 11.07, 1.456], [4.135, 0.488, 7.061], [0.754, 3.869, 7.141], [10.495, 1.434, 3.356], [8.532, 3.01, 9.448], [9.511, 4.282, 0.137], [0.181, 9.795, 10.556], [4.17, 10.141, 1.628], [0.493, 8.087, 5.863], [10.127, 10.535, 7.776], [5.695, 8.779, 6.311], [0.865, 6.158, 3.825], [10.869, 8.513, 1.513], [8.333, 9.232, 6.412], [5.488, 5.649, 2.408], [8.773, 10.768, 2.902], [1.587, 0.493, 7.386], [6.754, 3.512, 1.984], [6.775, 0.953, 2.502], [2.478, 7.776, 1.725], [0.603, 6.262, 7.535], [1.118, 8.566, 8.277], [8.334, 9.072, 8.889], [2.539, 7.769, 10.115], [5.702, 4.607, 0.025], [5.732, 1.362, 8.907], [3.192, 9.266, 5.33], [6.548, 9.769, 1.798]], "P": [[10.545, 7.034, 1.322], [2.841, 1.289, 7.463], [0.649, 4.88, 8.322], [0.262, 7.772, 7.261], [9.217, 4.186, 5.836], [2.608, 8.712, 8.907], [3.056, 11.183, 1.633], [6.26, 4.892, 1.392], [9.251, 9.372, 7.682]], "Si": [[10.327, 11.201, 3.009], [7.904, 9.74, 10.348], [3.173, 7.368, 0.313], [6.084, 0.601, 10.311], [2.834, 2.581, 1.716], [10.793, 5.515, 3.66], [10.62, 9.833, 0.471], [1.782, 3.508, 5.887], [8.606, 5.606, 11.22], [7.014, 2.024, 1.333], [9.342, 2.731, 10.857], [5.683, 0.939, 7.345], [8.194, 4.362, 8.613], [6.417, 3.734, 6.331], [6.842, 9.856, 5.966], [7.177, 10.756, 2.893], [0.17, 2.639, 3.29], [4.116, 8.388, 6.228], [5.434, 9.507, 0.541], [4.026, 5.381, 6.337]]}}, "structure_relaxed_by_dft": {"cubic_cell_side_angstrom": 11.373, "positions_angstrom": {"La": [[0.78, 4.174, 0.012], [1.445, 8.99, 3.816], [4.13, 4.064, 9.861], [3.244, 5.901, 3.048], [1.028, 0.362, 9.815]], "O": [[9.925, 6.521, 2.625], [8.131, 5.592, 9.689], [5.129, 10.809, 10.836], [2.812, 10.15, 9.197], [9.172, 4.744, 7.305], [7.579, 5.738, 1.063], [10.836, 4.687, 9.219], [1.037, 2.948, 4.62], [6.656, 11.108, 7.025], [3.135, 5.763, 0.28], [9.104, 9.709, 0.067], [2.673, 4.835, 5.573], [3.696, 1.233, 1.993], [3.334, 3.762, 2.662], [2.096, 10.903, 2.749], [1.859, 4.814, 9.233], [2.774, 2.963, 0.138], [6.053, 1.806, 0.061], [7.738, 4.096, 5.409], [3.556, 8.172, 7.838], [10.134, 8.003, 7.698], [10.798, 4.069, 2.915], [8.52, 1.973, 0.662], [6.692, 8.908, 10.899], [0.391, 6.228, 0.955], [9.943, 2.907, 5.7], [4.616, 8.103, 0.304], [6.072, 2.183, 6.41], [9.553, 6.945, 0.142], [4.111, 6.86, 5.656], [2.877, 2.428, 6.374], [10.847, 2.182, 10.683], [9.863, 5.374, 5.019], [2.993, 1.987, 8.825], [4.095, 5.231, 7.888], [6.78, 10.356, 4.456], [6.777, 4.176, 7.889], [1.198, 2.444, 2.03], [2.346, 0.051, 0.298], [7.575, 11.329, 10.119], [11.044, 10.276, 4.047], [5.256, 4.556, 5.632], [10.883, 11.083, 1.463], [4.129, 0.501, 7.093], [0.778, 3.893, 7.148], [10.503, 1.448, 3.341], [8.547, 3.007, 9.465], [9.533, 4.285, 0.133], [0.184, 9.802, 10.579], [4.153, 10.165, 1.604], [0.517, 8.084, 5.898], [10.125, 10.562, 7.816], [5.699, 8.798, 6.337], [0.872, 6.171, 3.83], [10.896, 8.518, 1.512], [8.337, 9.255, 6.453], [5.516, 5.656, 2.392], [8.778, 10.788, 2.9], [1.588, 0.509, 7.402], [6.783, 3.527, 1.977], [6.795, 0.971, 2.526], [2.481, 7.786, 1.746], [0.551, 6.268, 7.579], [1.117, 8.549, 8.315], [8.349, 9.084, 8.921], [2.55, 7.798, 10.143], [5.722, 4.603, 0.021], [5.74, 1.37, 8.934], [3.198, 9.273, 5.339], [6.523, 9.81, 1.82]], "P": [[10.574, 7.041, 1.314], [2.838, 1.308, 7.471], [0.648, 4.882, 8.342], [0.256, 7.775, 7.291], [9.246, 4.174, 5.833], [2.604, 8.726, 8.926], [3.04, 11.199, 1.617], [6.289, 4.899, 1.378], [9.259, 9.393, 7.716]], "Si": [[10.329, 11.23, 3.011], [7.917, 9.749, 10.38], [3.172, 7.385, 0.323], [6.092, 0.6, 10.334], [2.84, 2.589, 1.721], [10.814, 5.527, 3.659], [10.641, 9.843, 0.479], [1.788, 3.52, 5.884], [8.637, 5.619, 11.221], [7.035, 2.029, 1.343], [9.36, 2.732, 10.874], [5.681, 0.95, 7.369], [8.23, 4.363, 8.615], [6.435, 3.744, 6.338], [6.85, 9.877, 5.991], [7.181, 10.784, 2.911], [0.165, 2.65, 3.289], [4.119, 8.399, 6.25], [5.431, 9.526, 0.543], [4.041, 5.381, 6.334]]}}, "run_times": ["melt and quench on the learned potential PET-MAD-S 1.6 (with VASP's single points, to correct its pressure), 6 runs (98 to 104 atoms): 5,772 to 11,095 s each on 4 vCPUs (AMD EPYC).", "r²SCAN+rVV10 relaxation in VASP, 6 runs (98 to 104 atoms): 341 to 1,230 s each on 16 vCPUs (AMD EPYC, Intel Xeon).", "r²SCAN response to a field in VASP, 4 runs (98 to 104 atoms): 1,299 to 3,366 s each on 16 vCPUs (AMD EPYC, Intel Xeon).", "r²SCAN response to a field in VASP (again, by damped steps, as the Born charges had missed their sum rule), 3 runs (98 to 104 atoms): 1,577 to 2,624 s each on 16 vCPUs (AMD EPYC, Intel Xeon).", "r²SCAN+rVV10 force constants in VASP, 4 runs (98 to 104 atoms): 582 to 738 s each on 16 vCPUs (AMD EPYC, Intel Xeon).", "r²SCAN+rVV10 elastic constants in VASP, 6 runs (98 to 104 atoms): 847 to 2,124 s each on 16 vCPUs (AMD EPYC, Intel Xeon).", "HSE06 levels in VASP, 4 runs (98 to 104 atoms): 146 to 261 s each on 16 vCPUs (AMD EPYC, Intel Xeon).", "r²SCAN optical spectrum in VASP, 4 runs (98 to 104 atoms): 507 to 1,282 s each on 16 vCPUs (AMD EPYC, Intel Xeon)."]}